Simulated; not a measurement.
{"formula": "Rb2WBr6", "space_group": "C2/m", "property": "band gap and magnetic moments under pressure", "method": {"name": "r²SCAN+U+rVV10 (U = 3 eV on W), from cells of slightly less and more volume with the shape and atoms relaxed, at 0 K", "program": "dft", "known_error": "In our tests of r²SCAN on nine mostly stiff crystals without moments, the gap's dE/d ln V was on average 1.0 eV from the measured one and its dE/dP 7 meV per GPa, though a soft crystal's error per GPa can be many times that, and those tests say nothing of a magnet's slopes."}, "notes": ["The slopes leave out spin–orbit coupling, which can change them.", "The remaining notes are on the crystal's structure and ground state.", "The magnetic orders were compared without spin–orbit coupling, which is strong on W, and can change which is lowest.", "r²SCAN+U+rVV10 can choose the wrong magnetic order, or give one to a crystal that really has none.", "With a U, an order of the d orbitals can distort a crystal far more than it really does."], "caution": "Some of these results are doubtful; see the notes after them.", "structure": {"cell": {"a": 12.842, "b": 7.371, "c": 7.375, "beta": 124.73}, "sites": [["Rb", "4i", 0.2499, 0, 0.7493], ["W", "2a", 0, 0, 0], ["Br", "4i", 0.2426, 0, 0.2425], ["Br", "8j", 0.0002, 0.2444, 0.7558]], "relaxed_in": "r²SCAN+U+rVV10 (U = 3 eV on W)", "starting_structure": "a measured one from the Crystallography Open Database"}, "values": {"gap_slope_with_pressure_meV_per_GPa": -70.2, "gap_slope_with_log_volume_eV": 1.25, "least_direct_gap_slope_with_log_volume_eV": 0.84, "log_moment_slope_with_log_volume": 0.07, "hydrostatic_bulk_modulus_GPa": 17.8}, "ground_state": {"method": "r²SCAN+U+rVV10", "program": "dft", "energy_above_hull_meV_per_atom": 0, "band_gap_eV": 1.46, "band_gap_with_spin_orbit_eV": 1.45, "magnetic_order": "antiferromagnetic"}, "notes_on_the_results": {"notes": ["With 2% less and more volume (steps of 0.02 in ln V), and the shape and atoms relaxed, in the same magnetic order, the pressure changes by +0.38 and −0.33 GPa, which is a bulk modulus of 17.8 GPa. Each 1% of volume changes a by 0.34%, b by 0.32% and c by 0.32%, and the angles too.", "The r²SCAN+U+rVV10 gap changes by −26 meV when squeezed and by +24 meV when stretched, so dE/d ln V is 1.25 eV and dE/dP is −70.2 meV per GPa.", "The least direct gap changes by −18 meV when squeezed and by +16 meV when stretched, so its dE/d ln V is 0.84 eV and its dE/dP is −47.4 meV per GPa.", "The integral of the spin density's size, which is 0.25 μB per atom, changes by −0.15% when squeezed and by +0.14% when stretched, so d ln m/d ln V is 0.07.", "A slope of under 1 eV in the volume is within the method's error, so even its sign is unsure.", "The remaining notes are on the crystal's structure and ground state.", "The crystal's structure is within 0.1 Å of space group Fm-3m.", "The crystal's relaxation began in space group Fm-3m with 9 atoms in the primitive cell, and didn't keep that symmetry.", "The gap in r²SCAN+U+rVV10 may be too narrow, but a U on Mo or W can also open a gap in a crystal that is really a metal."]}, "run_times": {"this_property": ["r²SCAN+U+rVV10 relaxation in a fixed cell, 9 runs (18 atoms, 72 k-points, spin-polarised): from 20 s (1 step) to 56 s (4 steps) on 16 vCPUs (AMD EPYC), summing to 5.7 min.", "r²SCAN+U+rVV10 single point with band energies, 3 runs (18 atoms, 72 k-points, bands at 39 k-points, spin-polarised): 19 to 27 s each on 16 vCPUs (AMD EPYC), summing to 70 s.", "Together these used 1.8 vCPU-hours."]}}